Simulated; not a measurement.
{"formula": "BaRhBiSb", "space_group": "P4/nmm", "property": "optical response and colour of a metal", "method": {"name": "r²SCAN+rVV10", "program": "dft", "known_error": "In our tests on 21 metals, its reflectance near 633 nm missed the measured one by 4 percentage points in the median, but by 19 to 28 in copper, TiN and AuAl₂, and in an earlier test by 38 in VN."}, "notes": ["The spectrum is that of independent particles, without local fields or spin–orbit coupling. The free electrons' damping isn't calculated, but taken as 0.1 eV. The transitions between bands are smeared by 0.1 eV, and their lifetimes, which would smooth peaks and dips, are left out.", "A reflectance is a flat surface's at normal incidence, and the colour is that of its mirror reflection in daylight. They and ε are means over polarisations. The film is free-standing and has that mean ε, and the sunlight is AM1.5G. The sphere is far smaller than the wavelength, and a value for a range is a mean over photon energy.", "These are the figures of the magnetic order that is given, and can change much with that order. The plasma energy and colour can be far off if the moments are false.", "The lowest plasmon is taken as the first energy at which ε₁ rises through zero with an ε₂ under 2, or under 5 if that zero is sharp. The strongest peak of energy loss can lie far higher. Over 8 eV ε₁ often grazes zero, so the plasmon can be many eV wide, and another zero could have counted. Its energy hasn't been tested against measurement."], "caution": "The crystal's structure or ground state is in some doubt; see the notes after the results.", "values": {"unscreened_plasma_energy_of_free_electrons_eV": 4.93, "least_unscreened_plasma_energy_over_polarisations_eV": 1.04, "polarisation_of_plasmon_and_onset": "across c", "lowest_plasmon_eV": 12.07, "interband_onset_eV": null, "reflectance_percent": {"450 nm": 41, "550 nm": 42, "633 nm": 57, "650 nm": 59}, "permittivity_at_633_nm": {"ε1": -4.2, "ε2": 8.6}, "interband_ε2": {"0.5 eV": 27, "0.75 eV": 26, "1 eV": 9.2, "1.25 eV": 5.8, "1.5 eV": 8.3, "2 eV": 7.8, "3 eV": 6.1, "5 eV": 6.6}, "plasmonic_quality_−ε1/ε2_at_633_nm": 0.49, "colour_CIELAB": {"L*": 73, "a*": 8, "b*": 5, "C*": 10}, "sunlight_absorbed_by_an_opaque_piece_percent": 43, "daylight_through_a_10_nm_film_percent": 48, "width_of_hyperbolic_range_eV": 0.46, "absorption_of_a_small_sphere_in_water_um2_per_um3": {"400 to 700 nm": 26, "700 to 1350 nm": 5.4}, "mean_interband_ε2_from_800_to_2500_nm": 14}, "structure": {"origin_choice": 2, "cell": {"a": 4.519, "c": 11.642}, "sites": [["Ba", "2c", 0.25, 0.25, 0.2527], ["Rh", "2a", 0.75, 0.25, 0], ["Bi", "2b", 0.75, 0.25, 0.5], ["Sb", "2c", 0.25, 0.25, 0.8866]], "relaxed_in": "r²SCAN+rVV10", "starting_structure": "a calculated one from the Alexandria database"}, "ground_state": {"method": "r²SCAN+rVV10", "program": "dft", "energy_above_hull_meV_per_atom": 58, "magnetic_order": "ferromagnetic", "kind_of_order_is_decided_in_this_method": false}, "notes_on_the_results": {"notes": ["The free electrons' plasma energy is 4.93 eV (6.0 across c and 1.0 along c). The plasmon is given for light polarised across c, where the crystal conducts best. That polarisation's ε₁ first rises through zero at 4.51 eV, but with an ε₂ of 3.9 that is too damped to count as a plasmon. With such a loss a zero counts only if its width is under a fifth of its energy, and this one's width is 2.81 eV. The lowest zero that is sharp, or has little loss, is the plasmon at 12.07 eV.", "Up to 8 eV, the mean ε₂ of the transitions between bands has local peaks of 13 at 1.7 eV and 6.7 at 5.4 eV. For light polarised across c, the ε₂ of the transitions between bands is already over 1 at 0.3 eV, the lowest energy that is looked at, so no onset is given. A clear window, in which it stays under 1 just above the plasmon, is looked for only where the plasmon lies under 5 eV.", "At 633 nm, by axis, ε is −7.5 + 7.2i across c and 2.5 + 11i along c. Depending on the polarisation, it reflects 65% across c and 41% along c, a contrast of 24 points.", "The absorption of a small sphere of it in water has no strong, clear peak between 0.5 and 5 eV. The sphere's plasmon needs ε₁ near −3.5 and a small ε₂.", "From 1.07 eV to 1.53 eV the crystal is hyperbolic: ε₁ is negative for one polarisation and positive for another, and in both larger in size than ε₂. The loss matters least at 1.32 eV, where ε is −19 + 7.8i across c and 12 + 4.9i along c. Its lower end is set by the positive ε₁, and just beyond it ε is 6.3 + 6.4i along c. Its upper end is set by the negative ε₁, and just beyond it ε is −10 + 10i across c. The next widest such range is from 0.30 to 0.74 eV.", "The remaining notes are on the crystal's structure and ground state.", "The magnetic order is undecided, since the lowest states are too close to rank with confidence. DFT often gives a metal weak moments that the real one lacks, so this one's may not be real."]}, "run_times": {"this_property": ["r²SCAN+rVV10 single point with independent-particle optics (8 atoms, 512 k-points, 145 bands, k·p interpolation between the k-points, spin-polarised): 65 s on 16 vCPUs (AMD EPYC)."]}}